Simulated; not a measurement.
{"series": "A molecule breaks one of a surface atom's bonds (the etchant: HF; the surface: amorphous SiO₂ with 4.1 Si–CH₃ per nm²; the site: 1; the bond: to CH₃; the atom's end groups: (CH₃); the atom's bonds to the solid: 3)", "what_changes": "the proton's relay", "about": "These values are gathered from the members' own records, and the series may have further members that aren't given here. A pair of members is compared in the methods that have both. The methods disagree on it if two put it in opposite orders, each by more than any stated margin, and it's otherwise too close to tell if one is within that margin. Signs are counted likewise. A percentage is null where the mean size is within the margin. Agreement between methods doesn't show that they're right.", "quantities": [{"quantity": "the barrier from the lowest earlier minimum on the surface to the saddle, in eV"}, {"quantity": "the largest rise on the whole way from the reactants to the products, any desorption included, in eV"}, {"quantity": "the saddle's energy from the gas, in eV"}, {"quantity": "the adsorption energy, in eV", "methods_and_checks": ["Plane-wave PAW DFT on slabs in VASP 6.6.1, with no zero-point terms. A learned potential proposed the structures, r²SCAN+rVV10 converged them, and any other method is a single point on those. Where 17 saddles from the same search were set against experiments, mostly for small molecules on silicon and metals, r²SCAN+rVV10's energy from the gas was off by 0.38 eV on average (70% of their mean size), and too low in 16. Against seven measured activation energies of eliminations from silanes, halodisilanes and germanes in the gas, r²SCAN+rVV10 with zero-point terms was off by 0.18 eV on average (8%), and missed our mark on the changes between like reactions (0.28 eV off, or about 100% of their mean size). On those molecules ωB97M-V (7%) and CCSD(T) (5%) met our marks. The highest step of one atom's removal didn't predict the measured activation energies of eight whole etches of Si and SiO₂, and missed our mark. Three of those, all by halogens or their atoms, had a stage for which no path to a stable product was found, and the other five were off by 0.8 eV on average (about 80%). These checks, and any counts of repeated searches, are from calculations in our DFT code, another code. The quickest 26 of 28 steps that were searched afresh in both codes had the same sort of outcome, though in one a search found only a part of the path. Their r²SCAN+rVV10 barriers and other energies differed by a mean 0.018 eV (under 2%), and by at most 0.05 eV but for two reaction energies (0.13 and 0.28 eV), whose searches probably found different products. The other 2 weren't compared. RPBE has no dispersion term, so can put a state that dispersion binds, as it does a large adsorbed molecule, far too high. The methods' agreement is therefore also counted without it. A value “on a cluster” is a hybrid's on the slab, corrected to the named method on a cluster that is cut from it, and so isn't independent of that hybrid's."], "members": [{"member": "HF", "note": "Its own record lists a doubt. Its layer is crowded, and the value includes that strain or its relief.", "r²SCAN+rVV10": -0.94, "CCSD(T) on a cluster": -0.77, "HSE06-D3(BJ)": -0.85, "rev-vdW-DF2": -0.88, "RPBE": -0.45, "ωB97M-V on a cluster": -0.83}, {"member": "NH₃", "note": "Its own record lists a doubt. Its layer is crowded, and the value includes that strain or its relief.", "r²SCAN+rVV10": -1.23, "HSE06-D3(BJ)": -1.21, "rev-vdW-DF2": -1.2, "RPBE": -0.49}], "agreement": {"margin": 0.03, "all methods but CCSD(T) on a cluster and RPBE and ωB97M-V on a cluster": {"on_each_member's_sign": {"agree": 2, "disagree": 0}, "on_each_pair's_order": {"agree": 1, "disagree": 0}}, "all methods": {"on_each_member's_sign": {"agree": 2, "disagree": 0}, "on_each_pair's_order": {"agree": 1, "disagree": 0}}, "HSE06-D3(BJ) against r²SCAN+rVV10": {"on_each_member's_sign": {"agree": 2, "disagree": 0}, "on_each_pair's_order": {"agree": 1, "disagree": 0}, "mean_difference": 0.055, "mean_absolute_difference_as_percent_of_the_mean_size": 5.1, "mean_absolute_difference_in_changes_between_members_as_percent_of_their_mean_size": 24.1}, "rev-vdW-DF2 against r²SCAN+rVV10": {"on_each_member's_sign": {"agree": 2, "disagree": 0}, "on_each_pair's_order": {"agree": 1, "disagree": 0}, "mean_difference": 0.045, "mean_absolute_difference_as_percent_of_the_mean_size": 4.1, "mean_absolute_difference_in_changes_between_members_as_percent_of_their_mean_size": 10.3}, "RPBE against r²SCAN+rVV10": {"on_each_member's_sign": {"agree": 2, "disagree": 0}, "on_each_pair's_order": {"agree": 1, "disagree": 0}, "mean_difference": 0.615, "mean_absolute_difference_as_percent_of_the_mean_size": 56.7, "mean_absolute_difference_in_changes_between_members_as_percent_of_their_mean_size": 86.2}}}, {"quantity": "the reaction energy, in eV", "methods_and_checks": ["Plane-wave PAW DFT on slabs in VASP 6.6.1, with no zero-point terms. A learned potential proposed the structures, r²SCAN+rVV10 converged them, and any other method is a single point on those. Where 17 saddles from the same search were set against experiments, mostly for small molecules on silicon and metals, r²SCAN+rVV10's energy from the gas was off by 0.38 eV on average (70% of their mean size), and too low in 16. Against seven measured activation energies of eliminations from silanes, halodisilanes and germanes in the gas, r²SCAN+rVV10 with zero-point terms was off by 0.18 eV on average (8%), and missed our mark on the changes between like reactions (0.28 eV off, or about 100% of their mean size). On those molecules ωB97M-V (7%) and CCSD(T) (5%) met our marks. The highest step of one atom's removal didn't predict the measured activation energies of eight whole etches of Si and SiO₂, and missed our mark. Three of those, all by halogens or their atoms, had a stage for which no path to a stable product was found, and the other five were off by 0.8 eV on average (about 80%). These checks, and any counts of repeated searches, are from calculations in our DFT code, another code. The quickest 26 of 28 steps that were searched afresh in both codes had the same sort of outcome, though in one a search found only a part of the path. Their r²SCAN+rVV10 barriers and other energies differed by a mean 0.018 eV (under 2%), and by at most 0.05 eV but for two reaction energies (0.13 and 0.28 eV), whose searches probably found different products. The other 2 weren't compared. RPBE has no dispersion term, so can put a state that dispersion binds, as it does a large adsorbed molecule, far too high. The methods' agreement is therefore also counted without it. A value “on a cluster” is a hybrid's on the slab, corrected to the named method on a cluster that is cut from it, and so isn't independent of that hybrid's. A relay comes back unchanged, so it can't change this energy. Any differences here only show which forms of the surface and the product each case's search found."], "members": [{"member": "HF", "note": "Its own record lists a doubt. Its layer is crowded, and the value includes that strain or its relief.", "r²SCAN+rVV10": -1.71, "CCSD(T) on a cluster": -1.66, "HSE06-D3(BJ)": -1.55, "rev-vdW-DF2": -1.55, "RPBE": -1.66, "ωB97M-V on a cluster": -1.62}, {"member": "NH₃", "note": "Its own record lists a doubt. Its layer is crowded, and the value includes that strain or its relief.", "r²SCAN+rVV10": -1.7, "CCSD(T) on a cluster": -1.66, "HSE06-D3(BJ)": -1.54, "rev-vdW-DF2": -1.55, "RPBE": -1.66, "ωB97M-V on a cluster": -1.61}], "agreement": {"margin": 0.03, "all methods but CCSD(T) on a cluster and RPBE and ωB97M-V on a cluster": {"on_each_member's_sign": {"agree": 2, "disagree": 0}, "on_each_pair's_order": {"agree": 0, "disagree": 0, "too_close_to_tell": 1}}, "all methods": {"on_each_member's_sign": {"agree": 2, "disagree": 0}, "on_each_pair's_order": {"agree": 0, "disagree": 0, "too_close_to_tell": 1}}, "HSE06-D3(BJ) against r²SCAN+rVV10": {"on_each_member's_sign": {"agree": 2, "disagree": 0}, "on_each_pair's_order": {"agree": 0, "disagree": 0, "too_close_to_tell": 1}, "mean_difference": 0.16, "mean_absolute_difference_as_percent_of_the_mean_size": 9.4, "mean_absolute_difference_in_changes_between_members_as_percent_of_their_mean_size": null}, "rev-vdW-DF2 against r²SCAN+rVV10": {"on_each_member's_sign": {"agree": 2, "disagree": 0}, "on_each_pair's_order": {"agree": 0, "disagree": 0, "too_close_to_tell": 1}, "mean_difference": 0.155, "mean_absolute_difference_as_percent_of_the_mean_size": 9.1, "mean_absolute_difference_in_changes_between_members_as_percent_of_their_mean_size": null}, "CCSD(T) on a cluster against r²SCAN+rVV10": {"on_each_member's_sign": {"agree": 2, "disagree": 0}, "on_each_pair's_order": {"agree": 0, "disagree": 0, "too_close_to_tell": 1}, "mean_difference": 0.045, "mean_absolute_difference_as_percent_of_the_mean_size": 2.6, "mean_absolute_difference_in_changes_between_members_as_percent_of_their_mean_size": null}, "RPBE against r²SCAN+rVV10": {"on_each_member's_sign": {"agree": 2, "disagree": 0}, "on_each_pair's_order": {"agree": 0, "disagree": 0, "too_close_to_tell": 1}, "mean_difference": 0.045, "mean_absolute_difference_as_percent_of_the_mean_size": 2.6, "mean_absolute_difference_in_changes_between_members_as_percent_of_their_mean_size": null}, "ωB97M-V on a cluster against r²SCAN+rVV10": {"on_each_member's_sign": {"agree": 2, "disagree": 0}, "on_each_pair's_order": {"agree": 0, "disagree": 0, "too_close_to_tell": 1}, "mean_difference": 0.09, "mean_absolute_difference_as_percent_of_the_mean_size": 5.3, "mean_absolute_difference_in_changes_between_members_as_percent_of_their_mean_size": null}}}]}